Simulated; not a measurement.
{"property": "hyperfine couplings of a paramagnetic defect, as ESR and ENDOR would see them", "host": "3C-SiC", "formula": "SiC", "defect": "N on a site of C next to a vacancy of Si", "symbol": "N_C–v_Si", "charge": -1, "spin_S": "1", "method": "Every coupling is calculated by DFT, and not measured, in the plane-wave PAW program VASP 6.6.1 (a patched build), with the tensors as in Szász, Hornos, Marsman and Gali (Phys. Rev. B 88, 075202). Each is under its method's name: the screened hybrid HSE06; DD-PBE0, an unscreened hybrid with a share of 1/ε∞ = 0.153 of exact exchange (with ε∞ from r²SCAN in our DFT code); the meta-GGA r²SCAN; or the GGA PBEsol. With less exact exchange a trapped carrier tends to spread further. The cell has 216 sites, on r²SCAN's lattice from our DFT code, with the Γ point alone, a cutoff of 400 eV and the PAW files C, N and Si_GW. The starting structure and the spin came from an earlier search over sites, shapes and spins, in r²SCAN and HSE06 in our DFT code. HSE06 relaxed it at that spin, aiming at forces under 0.05 eV/Å. Each method was then made self-consistent at that one structure and spin, from HSE06's orbitals. The contact term includes VASP's perturbative term for the core's polarisation at C and N, which VASP finds with a GGA's potential in every method. It leaves out the frozen core's polarisation at Si. The calculation is scalar-relativistic, with no spin–orbit coupling, and so has no g shift and no orbital term. It has no vibrations either. Nuclear spins, moments and abundances are from EasySpin's table, after Stone (IAEA INDC(NDS)-0658 and 0650).", "lab_check": "For nuclei other than transition-metal guests' own, the method passed its check against 73 measured couplings of 45 centres: HSE06's median error in a coupling's size was 7%, with 65 within 30%. DD-PBE0's was 7%, r²SCAN's 10% and PBEsol's 19%. HSE06's median error in 16 measured quadrupole couplings' sizes was 8%, and 58 of 71 centres had the point group of their source's model. Signs weren't checked, and many of the measured values were read from abstracts or from others' tables. Another 8 measured centres have no finished calculation.", "known_error": "In tests in HSE06 on a few centres, the largest coupling of the atom with the most spin changed by up to 7% in a cell twice as large (5 centres, in SiC, AlN, Si₃N₄ and HfO₂), by up to 3% with a higher cutoff and finer grids (9 centres), and by under 1% when relaxed further (10). In the first two of those tests, weaker couplings changed by up to 11% and 6%. All of those were at the Γ point. For five more centres in smaller cells of InGaZnO₄, In₂O₃ and ZnO, three of them at a mean-value point, the higher cutoff and finer grids changed none by over 4%. In narrower gaps the spin reaches further, and the errors are larger: for Se⁺ in Si, in PBEsol, 512 sites on a mesh changed the nearest Si's coupling by about 20%, and a weaker one by over a factor of two. Each PAW file was tested on a few small radicals or free ions, against all-electron X2C in PySCF in the same functional, with the coupling's operator by our own code. Each isotope below has VASP's error in a for the worst test with s-like spin, and for the worst with pure p or d spin, whose a comes from polarisation alone, where there was such a test. Those errors are percentages of the all-electron HSE06 value, and a positive one lies on the side away from zero. With p or d spin, much of r²SCAN's and PBEsol's difference from HSE06 in a is this error in the core's treatment, so b and the atoms' spins compare the functionals more fairly. The field gradients weren't tested in that way. Quadrupole couplings of B, Zn, Ga, Ge and In may be somewhat off. Searching 61 defects again, with three times the random moves, found a lower state at 7 of their 183 stable charges (4%).", "definitions": "Couplings are for H = S·A·I, with the state's whole spin S, and include the sign of the isotope's magnetic moment. The isotropic part a is the contact term. The axial part b is half of the dipolar principal value of largest size, so an axial tensor has a + 2b along its axis and a − b across it. At g = 2, 28.0 MHz splits a line by 1 mT. Vzz is the electric field gradient's principal value of largest size, and η is |Vxx − Vyy|/|Vzz|. In the methods other than HSE06, b and Vzz are from the principal values whose axes lie nearest to HSE06's. An atom's spin is the net spin, in electrons, of all the space that is nearer to it than to any other atom, so a vacancy's is shared among its neighbours. The parts by angular momentum are those within its PAW sphere, which misses much of a diffuse orbital and can take in some of a neighbour's. Places are in Å from the defect's middle. They and the axes are in the Cartesian frame of the primitive cell below. A small v is a vacancy.", "notes": ["Another state, with Sz = 0, was relaxed too, and in HSE06 lies 0.14 eV above this one. That one has opposed spins, and so is a mixture of spin states, whose own energies usually lie further apart.", "No mesh was run in this host to show the one k-point's error. In most centres in 4H-SiC a mesh moves some shell's coupling by over a tenth in PBEsol, so some here are probably as rough."], "structure_in_HSE06": {"in_words": "One N lies on a 4-fold site of C, with 3 Si at 1.77 Å. A 4-fold site of Si is empty, 2.15 Å from the N.", "atoms_as_element_x_y_z_spin": ["N -0.62 -0.62 0.62 0.00", "Si -1.54 0.57 1.54 0.00", "Si 0.57 -1.54 1.55 0.00", "Si -1.55 -1.54 -0.57 0.00", "C -0.54 1.80 -1.80 0.54", "C 1.80 1.80 0.54 0.54", "C 1.80 -0.54 -1.80 0.54"]}, "spin_on_all_atoms_by_element": {"HSE06": {"N": 0.0, "Si": 0.08}, "DD-PBE0": {"C": 1.89, "N": 0.0, "Si": 0.1}, "r²SCAN": {"C": 1.93, "N": 0.0, "Si": 0.07}, "PBEsol": {"C": 1.84, "N": 0.01, "Si": 0.15}}, "isotopes": {"¹⁴N": {"I": "1", "γ/2π_MHz/T": 3.078, "Q_barn": 0.02044, "natural_abundance_percent": 99.632, "tests_on_radicals": {"with s-like spin": {"all_electron_a_in_HSE06_MHz": 127, "VASP's_error_percent": {"HSE06": 2, "PBEsol": 5}}, "with pure p spin": {"all_electron_a_in_HSE06_MHz": 26.2, "VASP's_error_percent": {"HSE06": 6, "r²SCAN": 67, "PBEsol": 22}}, "VASP's_error_in_b_in_HSE06_percent": 3}}, "¹³C": {"I": "1/2", "γ/2π_MHz/T": 10.708, "natural_abundance_percent": 1.07, "tests_on_radicals": {"with s-like spin": {"all_electron_a_in_HSE06_MHz": 288, "VASP's_error_percent": {"HSE06": 1, "r²SCAN": 9, "PBEsol": 5}}, "with pure p spin": {"all_electron_a_in_HSE06_MHz": 83.2, "VASP's_error_percent": {"HSE06": 5, "r²SCAN": 40, "PBEsol": 19}}, "VASP's_error_in_b_in_HSE06_percent": 3}}, "²⁹Si": {"I": "1/2", "γ/2π_MHz/T": -8.465, "natural_abundance_percent": 4.6832, "tests_on_radicals": {"with s-like spin": {"all_electron_a_in_HSE06_MHz": -416, "VASP's_error_percent": {"HSE06": 1, "r²SCAN": -5, "PBEsol": 2}}, "with pure p spin": {"all_electron_a_in_HSE06_MHz": -145, "VASP's_error_percent": {"HSE06": 3, "r²SCAN": -15, "PBEsol": 8}}, "VASP's_error_in_b_in_HSE06_percent": -1}}}, "about_the_shells": "No symmetry was imposed on the runs. The approximate point group has those of the crystal's operations that keep the nearby atoms within 0.07 Å (0.2 Å in a flexible network, if its bonds match), and the main spins and their couplings within 15%, in HSE06 or on a mesh if one was run. Spins and tensors are averaged over it, since the supercell and its k-point often have less symmetry than the defect. Where they split like nuclei by more than that, the group found is too low. A shell is the nuclei of one element that lie about as far from the defect's middle and whose principal values match within about 5% of the largest, by symmetry or by chance. Its values are their mean, and its place, neighbours and axis are those of one of them. Only the defect's own atoms, those with the most spin and the most strongly coupled are given, and none that lies nearly as close to the defect's image in the next cell. The values are for one frozen structure, whose spin can be gathered on fewer atoms than ESR finds. A real centre that hops or tunnels between like distortions shows their average, and one on another of the host's sites may differ.", "approximate_point_group": "C3v", "shells": [{"nucleus": "¹⁴N", "count": 1, "role": "the defect's own", "place_Å": "-0.62 -0.62 0.62", "from_the_nearest_atom_with_the_most_spin_Å": 3.43, "neighbours": "3 Si at 1.77 Å", "spin_on_each_atom": {"HSE06": 0.002, "DD-PBE0": 0.003, "r²SCAN": 0.003, "PBEsol": 0.006}, "spin_in_its_sphere_in_HSE06": {"s": -0.001}, "isotropic_a_MHz": {"DD-PBE0": -1.37, "r²SCAN": -1.4}, "core's_part_of_a_in_HSE06_MHz": -0.04, "axial_b_MHz": {"HSE06": -0.03, "DD-PBE0": -0.02, "r²SCAN": -0.02, "PBEsol": -0.03}, "principal_values_in_HSE06_MHz": [-1.66, -1.58, -1.58], "quadrupole_coupling_eQVzz/h_MHz": {"HSE06": -2.86, "DD-PBE0": -2.83, "r²SCAN": -2.81, "PBEsol": -2.66}, "η_in_HSE06": 0.0}, {"nucleus": "¹³C", "count": 3, "role": "the one with the most spin in HSE06", "place_Å": "-0.54 1.80 -1.80", "neighbours": "3 Si at 1.82 to 1.83 Å", "spin_on_each_atom": {"HSE06": 0.536, "DD-PBE0": 0.522, "r²SCAN": 0.533, "PBEsol": 0.484}, "spin_in_its_sphere_in_HSE06": {"s": 0.028, "p": 0.269}, "isotropic_a_MHz": {"DD-PBE0": 62.6, "r²SCAN": 83.2}, "core's_part_of_a_in_HSE06_MHz": -26.5, "axial_b_MHz": {"HSE06": 23.3, "DD-PBE0": 22.7, "r²SCAN": 23.9, "PBEsol": 20.5}, "principal_values_in_HSE06_MHz": [114, 44.7, 44.0], "axis_of_b_in_HSE06": "0.61 -0.56 0.56"}, {"nucleus": "²⁹Si", "count": 3, "place_Å": "2.79 0.63 -2.79", "from_the_nearest_atom_with_the_most_spin_Å": 1.82, "neighbours": "4 C at 1.82 to 1.91 Å", "spin_on_each_atom": {"HSE06": 0.002, "DD-PBE0": 0.004, "r²SCAN": 0.001, "PBEsol": 0.008}, "spin_in_its_sphere_in_HSE06": {"s": -0.003, "p": -0.006, "d": 0.007}, "isotropic_a_MHz": {"DD-PBE0": 11.8, "r²SCAN": 12.5}, "axial_b_MHz": {"HSE06": 0.13, "DD-PBE0": 0.1, "r²SCAN": 0.11, "PBEsol": 0.02}, "principal_values_in_HSE06_MHz": [13.2, 12.9, 12.8], "axis_of_b_in_HSE06": "-0.70 0.15 0.70"}, {"nucleus": "²⁹Si", "count": 6, "place_Å": "2.78 -1.53 -0.62", "from_the_nearest_atom_with_the_most_spin_Å": 1.83, "neighbours": "4 C at 1.83 to 1.91 Å", "spin_on_each_atom": {"HSE06": 0.009, "DD-PBE0": 0.011, "r²SCAN": 0.007, "PBEsol": 0.014}, "spin_in_its_sphere_in_HSE06": {"s": -0.002, "p": -0.005, "d": 0.009}, "isotropic_a_MHz": {"DD-PBE0": 10.0, "r²SCAN": 10.7}, "axial_b_MHz": {"HSE06": -0.45, "DD-PBE0": -0.46, "r²SCAN": -0.43, "PBEsol": -0.42}, "principal_values_in_HSE06_MHz": [12.0, 10.3]}, {"nucleus": "¹³C", "count": 6, "place_Å": "3.89 -2.65 -1.70", "from_the_nearest_atom_with_the_most_spin_Å": 2.97, "neighbours": "4 Si at 1.88 to 1.91 Å", "spin_on_each_atom": {"HSE06": 0.03, "DD-PBE0": 0.031, "r²SCAN": 0.032, "PBEsol": 0.034}, "spin_in_its_sphere_in_HSE06": {"s": 0.002, "p": 0.017}, "isotropic_a_MHz": {"DD-PBE0": 6.57, "r²SCAN": 7.75}, "core's_part_of_a_in_HSE06_MHz": -1.63, "axial_b_MHz": {"DD-PBE0": 1.72, "r²SCAN": 1.78, "PBEsol": 1.83}, "principal_values_in_HSE06_MHz": [10.1, 5.1, 5.06], "axis_of_b_in_HSE06": "-0.67 0.68 0.28"}, {"nucleus": "¹³C", "count": 3, "place_Å": "3.90 3.90 0.46", "from_the_nearest_atom_with_the_most_spin_Å": 2.97, "neighbours": "4 Si at 1.87 to 1.91 Å", "spin_on_each_atom": {"HSE06": 0.024, "DD-PBE0": 0.025, "r²SCAN": 0.025, "PBEsol": 0.028}, "spin_in_its_sphere_in_HSE06": {"s": 0.002, "p": 0.013}, "isotropic_a_MHz": {"r²SCAN": 6.33}, "core's_part_of_a_in_HSE06_MHz": -1.28, "axial_b_MHz": {"HSE06": 1.37, "DD-PBE0": 1.42, "r²SCAN": 1.46, "PBEsol": 1.52}, "principal_values_in_HSE06_MHz": [8.19, 4.1, 4.04], "axis_of_b_in_HSE06": "0.67 0.67 0.30"}, {"nucleus": "²⁹Si", "count": 6, "place_Å": "-3.73 4.98 -0.62", "from_the_nearest_atom_with_the_most_spin_Å": 4.66, "neighbours": "4 C at 1.88 to 1.89 Å", "spin_on_each_atom": {"HSE06": 0.004, "DD-PBE0": 0.004, "r²SCAN": 0.004, "PBEsol": 0.005}, "spin_in_its_sphere_in_HSE06": {"p": 0.002, "d": 0.001}, "isotropic_a_MHz": {"DD-PBE0": -1.71, "r²SCAN": -1.96}, "axial_b_MHz": {"HSE06": -0.43, "DD-PBE0": -0.44, "r²SCAN": -0.45, "PBEsol": -0.47}, "principal_values_in_HSE06_MHz": [-2.44, -1.2, -1.12], "axis_of_b_in_HSE06": "-0.57 0.58 0.58"}, {"nucleus": "²⁹Si", "count": 3, "place_Å": "4.98 4.98 -0.62", "from_the_nearest_atom_with_the_most_spin_Å": 4.64, "neighbours": "4 C at 1.87 to 1.89 Å", "spin_on_each_atom": {"HSE06": 0.003, "DD-PBE0": 0.004, "r²SCAN": 0.004, "PBEsol": 0.004}, "spin_in_its_sphere_in_HSE06": {"p": 0.002, "d": 0.001}, "isotropic_a_MHz": {"DD-PBE0": -1.5, "r²SCAN": -1.69}, "axial_b_MHz": {"HSE06": -0.34, "DD-PBE0": -0.35, "r²SCAN": -0.37, "PBEsol": -0.37}, "principal_values_in_HSE06_MHz": [-2.05, -1.06, -1.01], "axis_of_b_in_HSE06": "-0.52 -0.52 0.67"}], "zero_field_splitting": {"about": "It's for H = D(Sz² − S(S+1)/3) + E(Sx² − Sy²), and has only the electrons' magnetic dipole interaction, in one spin-polarised determinant. That leaves out spin–orbit coupling, which matters beside heavier atoms, or where two spins share one atom or a diatomic. It isn't corrected for spin contamination, which can change it by tens of per cent. A D or an E under about 150 MHz can be wholly the supercell's, and where E is near D/3, D's sign means little. Unless symmetry makes it zero, a small E beside a large D is rough, and is given only as a bound. It missed its check against 8 measured centres in diamond, SiC and h-BN: HSE06's median error in D's size was 42%, with 6 too large, and PBEsol's was 23%.", "D_MHz": {"HSE06": 1963, "DD-PBE0": 1874, "r²SCAN": 2067, "PBEsol": 1772}, "size_of_E_MHz": {"HSE06": 0, "DD-PBE0": 0, "r²SCAN": 0, "PBEsol": 0}, "axis_in_HSE06": "0.58 0.58 -0.58"}, "agreement_between_methods": {"about": "Each is against HSE06. The overlap is 1 − Σ|s − s′|/Σ(|s| + |s′|) over all atoms, and is 1 where their spins are the same. The counts and the mean are over the shells above that have a principal value of 5 MHz or more in HSE06, and the mean is of the changes' sizes, in the principal value whose axis lies nearest to that of HSE06's largest.", "DD-PBE0": {"overlap_of_the_atoms'_spins": 0.98, "shells_with_the_same_sign_of_a": "5 of 5", "same_strongest_shell": true, "mean_change_in_the_largest_principal_value_percent": 5}, "r²SCAN": {"overlap_of_the_atoms'_spins": 0.98, "shells_with_the_same_sign_of_a": "5 of 5", "same_strongest_shell": true, "mean_change_in_the_largest_principal_value_percent": 9}, "PBEsol": {"overlap_of_the_atoms'_spins": 0.92, "shells_with_the_same_sign_of_a": "5 of 5", "same_strongest_shell": true, "mean_change_in_the_largest_principal_value_percent": 15}}, "host_crystal": {"space_group": "F-43m", "primitive_cell_Å": ["2.1783 -2.1783 0.0000", "-2.1783 0.0000 -2.1783", "2.1783 2.1783 0.0000"], "supercell_matrix": [[-3, 0, 3], [-3, 0, -3], [-3, -6, -3]], "nearest_image_Å": 13.1}, "run_times": ["a rough start in PBEsol or PBEsol+U, an HSE06 relaxation, and the couplings in HSE06 and then in the three other methods, in VASP (215 atoms): 8,404 s on 16 vCPUs (AMD EPYC).", "a rough start in PBEsol or PBEsol+U and an HSE06 relaxation of the other state, in VASP (215 atoms): 2,694 s on 16 vCPUs (AMD EPYC)."]}